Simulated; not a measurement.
{"formula": "Zr4PdGe", "space_group": "P4/mcc", "property": "electric field gradients and quadrupole couplings", "method": {"name": "r²SCAN", "program": "our DFT code", "known_error": "In our tests on 74 crystals, none a known magnet or with a U, 83 quadrupole couplings lay typically 10% from the measured ones, but small ones can be far off, and in four salts with nearly degenerate d orbitals Fe's Mössbauer splittings were mostly 1.6 to 3 times too large."}, "notes": ["The gradients are for atoms at rest. Vzz is the tensor's principal value of largest size. A coupling is the size of eQVzz/h, for the isotope's tabulated quadrupole moment Q (Stone, IAEA, INDC(NDS)-0833, 2021).", "The gradient at Pd is what is left of large parts that cancel. In our repeats of gradients over 0.3 × 10²¹ V/m² that passed our other checks, our DFT code's and VASP's sizes differed by over a quarter at 3 of 36 sites of Pd and 12 of 55 of Pt.", "The gradients are those of the magnetic state, whose order, uneven filling of the orbitals or slight distortion can give a site a gradient or an asymmetry that the structure's symmetry forbids. Where it makes a site's atoms differ, the largest is given. An NQR line leaves out the hyperfine field of that order, which would split it."], "caution": "Some of these results are doubtful; see the notes after them.", "values": {"sites": {"Zr": {"Vzz_1e21_V_per_m2": 4.06, "asymmetry": 0.62, "isotope": "91Zr", "quadrupole_coupling_size_MHz": 17.3, "highest_NQR_line_MHz": 4.87}, "Pd": {"Vzz_1e21_V_per_m2": -6.26, "asymmetry": 0.0, "isotope": "105Pd", "quadrupole_coupling_size_MHz": 99.9, "highest_NQR_line_MHz": 30.0}, "Ge": {"Vzz_1e21_V_per_m2": 13.3, "asymmetry": 0.0, "Vzz_axis": "along c (towards a neighbouring Ge)", "isotope": "73Ge", "quadrupole_coupling_size_MHz": 62.9, "highest_NQR_line_MHz": 10.5}}}, "structure": {"cell": {"a": 6.68, "c": 5.428}, "sites": [["Zr", "8m", 0.1576, 0.3439, 0], ["Pd", "2a", 0, 0, 0.25], ["Ge", "2c", 0.5, 0.5, 0.25]], "relaxed_in": "r²SCAN", "starting_structure": "a calculated one from the Alexandria database"}, "ground_state": {"method": "r²SCAN", "program": "our DFT code", "energy_above_hull_meV_per_atom": 37, "magnetic_order": "antiferromagnetic", "kind_of_order_is_decided_in_this_method": false}, "notes_on_the_results": {"notes": ["By Löwdin's projections, Ge's p orbital along the axis of Vzz holds 0.86 electrons, and the two across it 1.16 each on average. These counts move charge from anions to cations, so they compare only between sites with like neighbours, and to about 0.03 electron. In our tests such counts followed large changes of a gradient, but not always those of about 10%.", "At Zr and Pd, a coarser mesh of k-points may change the gradient by up to a quarter, or by 0.04 × 10²¹ V/m² where it is small.", "The remaining notes are on the crystal's structure and ground state.", "The magnetic order is undecided, since the lowest states are too close to rank with confidence. DFT often gives a metal weak moments that the real one lacks, so this one's may not be real."]}, "run_times": {"this_property": ["Our DFT code, r²SCAN single point with electric field gradients, 2 runs (24 atoms, spin-polarised): 53 s (180 k-points) and 88 s (384 k-points) on 16 vCPUs (AMD EPYC).", "Our DFT code, r²SCAN single point (24 atoms, 180 k-points, spin-polarised): 56 s on 16 vCPUs (AMD EPYC).", "Together these used 53 vCPU-minutes."]}}